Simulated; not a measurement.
{"formula": "LaNi2As2", "space_group": "I4/mmm", "property": "plasma frequency and Fermi velocity", "method": {"name": "r²SCAN", "program": "The DFT code and BoltzTraP2 26.3.1", "known_error": "In our tests on 28 metals, its plasma frequencies missed the measured ones by 13% in the median and were mostly too high, most of all in the magnets Fe and FeSn, at 1.7 and 2.6 times the measured."}, "notes": ["BoltzTraP2 interpolated the bands from 1391 irreducible k-points. The sums over the Fermi surface are at 300 K, without spin–orbit coupling. The plasma frequency is Drude's, unscreened. All electrons are taken to have one mean free path λ, which isn't calculated. Correlations that make electrons heavier are left out.", "The remaining notes are on the crystal's structure and ground state.", "A real form can lie above another if it is made at high pressure or temperature. DFT can also misrank two forms, as r²SCAN puts rutile above anatase, and hcp Co above bcc."], "caution": "The crystal's structure or ground state is in some doubt; see the notes after the results.", "structure": {"cell": {"a": 4.12, "c": 10.19}, "sites": [["La", "2a", 0, 0, 0], ["Ni", "4d", 0, 0.5, 0.25], ["As", "4e", 0, 0, 0.3627]], "relaxed_in": "r²SCAN", "starting_structure": "a calculated one from the Materials Project"}, "values": {"plasma_frequency_eV": 4.2, "rms_fermi_velocity_1e5_m_per_s": 4.94, "resistivity_times_mean_free_path_1e-16_ohm_m2": 14.3, "lowest_plasma_frequency_eV": 3.99, "highest_plasma_frequency_eV": 4.6, "resistivity_times_mean_free_path_along_best_axis_1e-16_ohm_m2": 12.4, "resistivity_times_mean_free_path_along_worst_axis_1e-16_ohm_m2": 15.4}, "ground_state": {"method": "r²SCAN", "program": "dft", "energy_above_hull_meV_per_atom": 41, "magnetic_order": "none"}, "notes_on_the_results": {"notes": ["The plasma frequency is 3.99 eV in the ab plane and 4.60 along c, with a root mean square of 4.20. On their own k-mesh, these sums have 0.48 states per eV and atom at the Fermi level.", "The resistivity times λ is 15.4 × 10⁻¹⁶ Ω m² in the ab plane and 12.4 along c, with a harmonic mean of 14.3.", "The remaining notes are on the crystal's structure and ground state.", "The crystal lies 41 meV per atom above another structure of this formula, one from our own calculations in space group Pnma."]}, "run_times": {"this_property": ["r²SCAN single point with band energies, 5 runs (5 atoms, 512 k-points): from 9 s (bands at 89 k-points) to 17 s (bands at 320 k-points) on 4 vCPUs (AMD EPYC), summing to 71 s.", "r²SCAN single point with band energies, 2 runs (5 atoms, 512 k-points): 9 s (bands at 525 k-points) and 16 s (bands at 1,391 k-points) on 16 vCPUs (AMD EPYC).", "BoltzTraP2, band interpolation and Boltzmann transport, 4 runs (5 atoms, 4 bands): from 5 s (89 irreducible k-points) to 16 s (1,391 irreducible k-points) on 4 vCPUs (AMD EPYC), summing to 34 s.", "Together these used 14 vCPU-minutes."]}}